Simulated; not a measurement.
{"formula": "C8H6F3IO6S", "space_group": "P-1", "property": "band gap", "method": {"name": "HSE06, without phonons or spin–orbit coupling, but for the values that name the coupling", "program": "dft", "known_error": "In our tests on crystals of molecules or rare-gas atoms, HSE06's gap was 2 to 4.6 eV narrower than our G₀W₀'s and 3.8 narrower than one measured band gap, though 0.3 above one edge of absorption."}, "notes": ["The change that spin–orbit coupling makes to the gap is from HSE06 made self-consistent with it.", "Coordinates of k are in the reciprocal axes of the conventional cell."], "values": {"band_gap_eV": 4.33, "gap_type": "indirect, but nearly direct", "valence_top_at": "zone-boundary point k = (0.5, 0.5, −0.5)", "conduction_bottom_at": "zone-boundary point k = (0.5, 0, 0)", "least_direct_gap_eV": 4.35, "least_direct_gap_at": "zone-boundary point k = (0.5, −0.5, 0)", "band_gap_with_spin_orbit_eV": 4.34, "least_direct_gap_with_spin_orbit_eV": 4.36}, "structure": {"cell": {"a": 5.174, "b": 9.711, "c": 11.957, "alpha": 99.66, "beta": 93.81, "gamma": 89.61}, "sites": [["C", "2i", 0.0011, 0.3569, 0.2354], ["C", "2i", 0.0718, 0.7343, 0.8643], ["C", "2i", 0.1266, 0.6431, 0.6655], ["C", "2i", 0.2746, 0.8275, 0.8667], ["C", "2i", 0.3249, 0.7383, 0.6694], ["C", "2i", 0.3847, 0.3656, 0.8703], ["C", "2i", 0.4024, 0.8303, 0.768], ["C", "2i", 0.3826, 0.0753, 0.2376], ["H", "2i", 0.0289, 0.2675, 0.0595], ["H", "2i", 0.0719, 0.5711, 0.5885], ["H", "2i", 0.1571, 0.4309, 0.2363], ["H", "2i", 0.1474, 0.9372, 0.1543], ["H", "2i", 0.3349, 0.899, 0.9434], ["H", "2i", 0.2119, 0.6435, 0.3768], ["O", "2i", 0.0298, 0.6886, 0.2667], ["O", "2i", 0.1114, 0.1423, 0.8546], ["O", "2i", 0.2783, 0.0774, 0.3293], ["O", "2i", 0.3261, 0.604, 0.4327], ["O", "2i", 0.3051, 0.9944, 0.1445], ["O", "2i", 0.3552, 0.1684, 0.691], ["S", "2i", 0.1838, 0.2327, 0.7754], ["I", "2i", 0.4787, 0.2397, 0.4748], ["F", "2i", 0.2436, 0.432, 0.9526], ["F", "2i", 0.4145, 0.6943, 0.0817], ["F", "2i", 0.4729, 0.4597, 0.8125]], "relaxed_in": "r²SCAN+rVV10", "starting_structure": "a measured one from the Crystallography Open Database"}, "ground_state": {"method": "r²SCAN+rVV10", "program": "dft", "energy_above_hull_meV_per_atom": 298, "band_gap_eV": 3.51, "band_gap_with_spin_orbit_eV": 3.52, "magnetic_order": "none"}, "notes_on_the_results": {"notes": ["The remaining notes are on the crystal's structure and ground state.", "Its volume ends 6% smaller than in the measured structure from which it began. The calculation leaves out thermal and zero-point expansion."]}, "run_times": {"this_property": ["HSE06 single point with band energies (50 atoms, 12 k-points, bands at 4 k-points): 39 s on 32 vCPUs (Intel Xeon).", "HSE06 single point with band energies (50 atoms, 8 k-points, bands at 1 k-point): 20 s on 16 vCPUs (AMD EPYC).", "HSE06+SOC single point with band energies (50 atoms, 8 k-points, bands at 1 k-point): 74 s on 32 vCPUs (AMD EPYC).", "Together these used 66 vCPU-minutes."]}}